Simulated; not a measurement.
{"formula": "Rb2KRhF6", "space_group": "Fm-3m", "property": "electric field gradients and quadrupole couplings", "method": {"name": "r²SCAN", "program": "dft", "known_error": "In our tests on 74 crystals, 83 quadrupole couplings of various elements lay typically 10% from the measured ones, and within 25% four times in five, though small ones can be far off."}, "notes": ["The gradients are for atoms at rest. Vzz is the tensor's principal value of largest size.", "The remaining notes are on the crystal's structure and ground state.", "In our tests on compounds of Rh, Ir, Pd, Pt or Au with oxygen or a halogen, the gap in r²SCAN was typically 30 to 50% narrower than HSE06's, which may itself be too wide."], "structure": {"cell": {"a": 8.902}, "sites": [["Rb", "8c", 0.25, 0.25, 0.25], ["K", "4a", 0, 0, 0], ["Rh", "4b", 0.5, 0.5, 0.5], ["F", "24e", 0.2776, 0, 0]], "relaxed_in": "r²SCAN", "starting_structure": "a measured one from the Crystallography Open Database"}, "values": {"sites": {"Rb": {"Vzz_1e21_V_per_m2": 0.0}, "K": {"Vzz_1e21_V_per_m2": 0.0}, "Rh": {"Vzz_1e21_V_per_m2": 0.0}, "F": {"Vzz_1e21_V_per_m2": 13.1, "asymmetry": 0.0, "Vzz_axis": "along ⟨100⟩ (towards a neighbouring Rh)"}}}, "ground_state": {"method": "r²SCAN", "program": "dft", "energy_above_hull_meV_per_atom": 0, "magnetic_order": "none"}, "notes_on_the_results": {"notes": ["Among the atoms of F, Vzz lies along 3 different directions.", "By Löwdin's projections, F's p orbital along the axis of Vzz holds 1.76 electrons, and the two across it 1.97 each on average. These counts move charge from anions to cations, so they compare only between sites with like neighbours, and to about 0.03 electron. In our tests such counts followed large changes of a gradient, but not always those of about 10%."]}, "run_times": {"this_property": ["r²SCAN single point with electric field gradients (10 atoms, 6×6×6 k-mesh): 3 s on 4 vCPUs (AMD EPYC).", "r²SCAN single point (10 atoms, 6×6×6 k-mesh): 3 s on 4 vCPUs (AMD EPYC).", "Together these used 24 vCPU-seconds."]}}